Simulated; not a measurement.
{"fragment": "C6H6", "formula": "C6H6", "abbreviations": {"C6H6": "benzene, C6H6"}, "face": "β-Mo₂N(001)", "about": "Part of a network of reactions for the thermal atomic layer deposition of Mo2N on itself. The slab was cut from the crystal at rev-vdW-DF2's lattice (a = 4.244, c = 7.987 Å), and is 10.3 Å thick, with its lowest 67% of atoms held and Mo and N outermost. In rev-vdW-DF2 it had the lowest surface energy of 12 endings with the film's own formula, of 8 low-index faces that aren't polar, each in its smallest cell. In rev-vdW-DF2's tests of this slab with Cl, CO and an adatom, a finer k-mesh than the energies' moved an energy of adsorption by up to 0.03 eV (1.3%), a wider cell (where the site was the same) by 0.01 eV (0.4%), and more held layers by 0.01 eV (0.6%), where the percentages are of those energies' mean size. In rev-vdW-DF2 3.5% of the bulk crystal's phonon modes are imaginary, down to 125i cm⁻¹, so it may distort, though this slab didn't. By that functional's static energies this ending would take up more N wherever the film is stable, so a lone fragment here binds to a face that would probably be partly covered. Vibrations are taken on a rigid slab, so by the reduced mass the stretch of a bond to one of its N, other than H's, can be a quarter or more too low. The film is taken to be this form of the crystal, though it may grow in another, or be amorphous.", "method": "Plane-wave PAW DFT. rev-vdW-DF2 made the structures and vibrations, from starts that learned potentials proposed, and r²SCAN+rVV10, optB88-vdW and RPBE are single points on those structures. optB88-vdW is close kin to rev-vdW-DF2, so their agreement shows little, and RPBE has no dispersion, so it binds large fragments too weakly. A star marks what is adsorbed. Each fragment is alone in its cell on a clean face, where a film that grows is crowded and rough. Energies are electronic, with no zero-point energy unless they say so. The slab is Mo72N36, with its lowest 72 atoms held, in a cell of 1.08 nm² by 27.5 Å, with a dipole correction. Its k-mesh is 2×2 shifted for structures and 3×3 shifted for energies, which are extrapolated from a Gaussian smearing of 0.2 eV. Each energy had a search for lower electronic states. rev-vdW-DF2's also tested for a magnet, and the other methods have spin only where it found one. Free molecules and solids were relaxed in rev-vdW-DF2 too, in cells and meshes of their own, and each method has one cutoff for them and the slab. Atoms count as bonded within 1.22 times the sum of their covalent radii plus 0.1 Å, and hollows of different stacking aren't told apart. Wavenumbers are with the slab held still, so by the reduced mass the stretch of a bond to one of its atoms is too low, by up to about half where that atom is much the lighter.", "search": "The learned potential PET-MAD relaxed 112 starts, which were made by docking it at random sites. It then tried 96 changes to the lowest. Another learned potential relaxed 144 more starts. DFT relaxed 4 of the proposed structures.", "known_errors": ["Against 9 binding energies of H, O and small molecules on Ru, Rh and Ir, derived from measurements, the mean absolute error was 0.33 eV (29% of the mean size) in rev-vdW-DF2, 0.49 (43%) in r²SCAN+rVV10, 0.33 (29%) in optB88-vdW and 0.29 (25%) in RPBE. In rev-vdW-DF2, all of them were too strong. RPBE's error is mostly that of NH₃ and two alkanes, which it binds too weakly or not at all. In rev-vdW-DF2, 7 differences between them of over 0.2 eV (0.61 on average) were 25% off, and 100% had the right sign. So rev-vdW-DF2 missed our pass mark (0.2 eV and 25%, with differences under 50% off and 85% right in sign). Trends between faces are barely tested. No measured case had a halogen, a precursor or a large ligand, or was on Mo or a compound.", "A random 75 early fragments were searched again, about three times as hard and from another seed. In rev-vdW-DF2 that found a state over 0.1 eV lower (3% of a mean formation energy) in 6 of them, by at most 0.8 eV. The larger ones among them had had about 50 to 65 starts on PET-MAD, where later ones have 112."], "first_starts_that_became_something_else_on_PET-MAD": {"cyclo[CCHCHCHCHCH]* + H*": 12}, "adsorption_energy_eV": {"reaction": "C6H6(g) → C6H6*", "rev-vdW-DF2": -2.55, "r²SCAN+rVV10": -2.86, "optB88-vdW": -2.49, "RPBE": -0.9, "range": "1.96 eV, 89% of their mean size (0.37 eV without RPBE)", "signs": "agree"}, "formation_energy_eV": {"reaction": "6 CH4(g) → C6H6* + 9 H2(g)", "rev-vdW-DF2": 3.81, "r²SCAN+rVV10": 4.41, "optB88-vdW": 3.79, "RPBE": 6.1, "range": "2.31 eV, 51% of their mean size (0.62 eV without RPBE)", "signs": "agree"}, "desorption": {"about": "Whole, by detailed balance with an ideal gas, assuming that every collision sticks with no barrier, on 15 sites a nm². It may react sooner. The adsorbate's atoms vibrate harmonically on a rigid slab, with imaginary modes and those under 50 cm⁻¹ raised to that, which understates the entropy of what is loosely bound.", "°C": [200, 300, 400], "rev-vdW-DF2_zero_point_change_on_adsorbing_eV": -0.06, "free_energy_of_adsorption_at_10_Pa_eV": {"rev-vdW-DF2": [-1.32, -1.05, -0.8], "r²SCAN+rVV10": [-1.63, -1.37, -1.11], "optB88-vdW": [-1.26, -1.0, -0.74], "RPBE": [0.33, 0.6, 0.85]}, "log10_rate_constant_per_s": {"rev-vdW-DF2": [-10.1, -5.3, -2.1], "r²SCAN+rVV10": [-13.4, -8.1, -4.4], "optB88-vdW": [-9.5, -4.8, -1.6], "RPBE": [7.5, 9.2, 10.3], "range": [20.9, 17.3, 14.7], "range_without_RPBE": [3.9, 3.3, 2.8]}}, "in_rev-vdW-DF2": {"bonded": "C to 1 Mo (×6)", "bonds_to_the_slab_Å": {"C1–Mo(s)": [2.47], "C3–Mo(s)": [2.24], "C5–Mo(s)": [2.47], "C7–Mo(s)": [2.47], "C9–Mo(s)": [2.24], "C11–Mo(s)": [2.47]}, "own_bonds_Å": {"C1–C3": 1.48, "C3–C5": 1.48, "C5–C7": 1.41, "C7–C9": 1.48, "C1–C11": 1.41, "C9–C11": 1.48}, "bader_charge_e": -0.86, "bader_charges_e": {"C1": -0.16, "C3": -0.19, "C5": -0.16, "C7": -0.16, "C9": -0.19, "C11": -0.16}, "work_function_eV": {"clean": 4.15, "with_it": 3.86}, "d_band_centre_of_the_bonded_atoms_when_clean_eV": -0.3, "largest_move_of_a_slab_atom_Å": 0.41, "wavenumbers_cm-1": "97 133 136 267 270 343 448 500 555 576 612 704 708 718 795 816 837 844 899 920 980 1057 1115 1120 1272 1290 1341 1350 1383 1433 2997 2997 3051 3054 3067 3071", "poses_and_their_eV_above_it_on_the_structures_mesh": [["C to 1 Mo (×6)", 0.0], ["C to 1 Mo (×6)", 0.58], ["C to 2 Mo (×2); H to 1 Mo (×2); C to 1 Mo (×2)", 0.62]], "structure_Å": "C1 0.00 0.00 1.96; H2 -0.99 -0.25 2.36; C3 0.34 1.43 1.84; H4 -0.34 2.11 2.37; C5 1.77 1.77 1.96; H6 2.02 2.76 2.36; C7 2.77 0.77 1.96; H8 3.76 1.02 2.36; C9 2.43 -0.66 1.84; H10 3.11 -1.34 2.37; C11 1.00 -1.00 1.96; H12 0.75 -1.99 2.36; Mo(s) -0.15 -1.15 -0.22; Mo(s) -0.09 1.85 -0.32; Mo(s) 2.92 1.92 -0.22; Mo(s) 2.85 -1.08 -0.32"}, "run_times": ["a search for a fragment's poses with the learned potential PET-MAD (120 atoms): 1,182 s on 16 vCPUs (Intel Xeon).", "relaxations with a learned potential, and not DFT (120 atoms): 24 s on one shared H100.", "rev-vdW-DF2 relaxation of a slab, 5 runs (108 to 120 atoms): 56 to 212 s each on 16 vCPUs (AMD EPYC, Intel Xeon).", "rev-vdW-DF2 single point on a slab, with a search for lower electronic states, 3 runs (108 to 120 atoms): 31 to 1,487 s each on 16 vCPUs (AMD EPYC, Intel Xeon).", "r²SCAN+rVV10 single point on a slab, with a search for lower electronic states, 2 runs (108 to 120 atoms): 227 to 261 s each on 16 vCPUs (AMD EPYC).", "optB88-vdW single point on a slab, with a search for lower electronic states, 2 runs (108 to 120 atoms): 80 to 95 s each on 16 vCPUs (AMD EPYC, Intel Xeon).", "RPBE single point on a slab, with a search for lower electronic states, 2 runs (108 to 120 atoms): 101 to 122 s each on 16 vCPUs (AMD EPYC, Intel Xeon).", "rev-vdW-DF2 force constants of an adsorbate by finite differences in the DFT code, 2 runs (120 atoms): 1,218 to 1,299 s each on 16 vCPUs (AMD EPYC, Intel Xeon)."]}